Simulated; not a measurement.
{"property": "core-level binding energies and their shifts (XPS)", "surface": "bare Pd(111)", "species": "AsH3 (arsine), after a reaction on the surface. It is split into As (bonded to the surface's Pd) and 3 × H (bonded to the surface's Pd). Within the adsorbate 3 As–H bonds opened.", "structure_from": "r²SCAN+rVV10 in our DFT code relaxed it, after a search with a learned potential. That search was for the whole adsorbate and met this product on the way, so other products may lie lower, and the barrier to it wasn't calculated. In that functional it lies at -4.42 eV from the clean slab and the free adsorbate.", "series": ["Core levels of the products of the adsorption of the hydrides of Ge, As, Se and Br on bare Pd(111), changing the element", "Core levels of the products of the adsorption of the hydrides of group 15 on bare Pd(111), changing the element", "Core levels of the products of the adsorption of AsH3 on the close-packed faces of bare metals, changing the metal"], "slab": "The slab was cut from the bulk crystal, with 4 atomic layers. The lowest 2 are held at the bulk's places. Here its cell has 64 Pd, As and 3 H in all, on 1.05 nm², which makes 0.95 of the added species per nm².", "definition": "A binding energy is the energy that takes one electron out of that atom's core shell, with the other electrons relaxed and the nuclei held, as in the main line of an X-ray photoelectron spectrum (XPS). It counts from the Fermi level. For a shift from a gas, the clean face's work function is added. A shift is this line less the other, so that a positive one is a higher binding energy. Its initial-state part is the change in the depth of the shell's Kohn–Sham level without a hole, and its final-state part is the rest, which is negative where the hole is better screened. Satellites, multiplets and vibrations are left out.", "method": "Plane-wave PAW DFT in VASP 6.6.1, in r²SCAN, RPBE and PBEsol, all on that one structure, with a cutoff of 450 eV, real-space projectors, Gaussian smearing of 0.15 eV, a shifted 3×3 mesh, and the Coulomb kernel cut off across the vacuum. The PAW files are Pd, As_GW and H. Each energy is the difference of two self-consistent total energies, with and without the hole (ΔSCF). The hole is spherical and has no spin, and the rest of the core is frozen. The runs have no spin. The electron goes to the Fermi level. Our own classical correction, for a charge and its mirror image with the calculated dipole, takes out the repulsion of the hole's periodic images. Charges are Bader's, from critic2, and count the hole's own. They're only a rough guide to a shift, since a hole makes its atom's basin swell, and the border between two atoms of one element moves easily. So a species' gain of Bader electrons overstates what the hole draws from the slab, most of all where its atom is bonded to the surface. A bond here is a distance within about 0.4 Å of the sum of two covalent radii.", "scale": "The calculation gives only differences, so each functional is made to match one measured line of each element, which no shift depends on: As 3d5/2 at 41.7 eV from the Fermi level in arsenic (as given by the X-Ray Data Booklet); Pd 3d5/2 at 335.08 eV from the Fermi level in palladium (as given by NIST Technical Note 1289).", "known_errors": "Our lab check was on faces of metals, clean and with atoms or small molecules. r²SCAN missed 19 measured shifts of the substrate's own top atoms by 0.07 eV on average, or 20% of their mean size (RPBE by 0.06 eV and PBEsol by 0.06 eV), and by 0.1 at most, and had the right sign in 15 of the 15 of 0.2 eV or more. It missed 34 binding energies by 0.20 eV on average, or 0.05% (RPBE by 0.26 eV and PBEsol by 0.27 eV), and by 0.7 at most. In a change of those from one species or surface to another it missed by 0.29 eV, or 23% of the changes' mean size. That met our own marks. It had no case like this one, with such a species on this sort of substrate, so these values' errors may be larger. The scale of As is set in a metallic crystal, and carries over to other materials less well. On such scales r²SCAN's binding energies of gases were off from measurements by -0.1 to +0.1 eV for Sn, -1.2 to -0.3 eV for Ti, -1.1 to -0.3 eV for Cr, +0.3 to +0.4 eV for Fe and +0.2 to +0.9 eV for Co (at most 0.3%), and no other element was tested. A distance between such a line and another element's has that error too, and shifts between like compounds should be surer. On the molecules by which we chose the PAW files, r²SCAN's shifts differed on average from those of all-electron PySCF, whose whole core relaxes, by 0.07 eV for As (3%; 3 molecules; 0.03 eV in the final-state part alone) and 0.12 eV for Pd (in a shift of only 0.0; 2 molecules; 0.01 eV in the final-state part alone). In tests on Al, Cu or Ru, a line moved by 0.02 eV on average and 0.07 at most with the holes twice as far apart, at the same coverage (6 holes, in PBEsol); by 0.01 eV on average and 0.02 at most with a finer k-mesh (6 holes, in PBEsol); by 0.04 eV on average and 0.14 at most with a cutoff of 600 eV and exact projectors (6 holes, in r²SCAN). At the top of a tall species the holes' distance moved one by 0.11 eV. No thicker slab of a metal was tested. No shift of a surface species from a free molecule was checked against measurements, and such a one also has the error of the face's vacuum level. The lines are for this coverage, and include the field of the species in the other cells. In three PBEsol tests outside metals, a quarter of the coverage moved a line by 0.14 to 0.37 eV, or 14 to 27% of the species' change to the vacuum level. A line also depends on its structure: bonds 0.02 Å shorter moved one molecule's Hf 4f by 0.22 eV.", "substrate": {"about": "Its own lines are of a hole in a supercell of 64 atoms of the bulk crystal, at the slab's calculated lattice. The scales' crystals have lattices of their own, so even a pure metal's line can differ a little from the one that sets its scale.", "binding_energy_eV": {"Pd 3d5/2": {"r²SCAN": 335.09, "RPBE": 335.09, "PBEsol": 335.09}}, "clean_face's_work_function_eV": {"r²SCAN": 5.28, "RPBE": 5.08, "PBEsol": 5.4}, "work_function_with_the_species_in_r²SCAN_eV": 5.18}, "lines": [{"line": "As 3d5/2", "atom": "As1", "which_is": "As, bonded to 3 Pd of the surface", "atoms_like_it_with_itself": 1, "bond_lengths_ang": {"surface Pd": [2.32, 2.32, 2.35]}, "height_over_the_clean_face's_outermost_heavy_atom_ang": 1.7, "binding_energy_eV": {"r²SCAN": 40.73, "RPBE": 40.87, "PBEsol": 40.91}, "shifts": [{"from": "free AsH3's As bonded to 3 H", "eV": {"r²SCAN": -2.94, "RPBE": -2.98, "PBEsol": -2.6}, "initial-state_part_in_r²SCAN_eV": 1.51, "final-state_part_in_r²SCAN_eV": -4.45}], "in_r²SCAN": {"bader_charge_without_and_with_the_hole_e": [0.38, 0.02], "species'_gain_of_bader_electrons_with_the_hole": 1.37, "correction_for_the_hole's_images_already_included_eV": 0.0}}, {"line": "Pd 3d5/2", "atom": "Pd2", "which_is": "surface Pd bonded to H and 9 Pd, and to As of the species", "atoms_like_it_with_itself": 1, "bond_lengths_ang": {"H": [1.84], "Pd": "2.76 to 2.83", "species As": [2.35]}, "height_over_the_clean_face's_outermost_heavy_atom_ang": 0.1, "binding_energy_eV": {"r²SCAN": 335.93, "RPBE": 335.86, "PBEsol": 335.81}, "shifts": [{"from": "the substrate's own line", "eV": {"r²SCAN": 0.85, "RPBE": 0.77, "PBEsol": 0.73}, "initial-state_part_in_r²SCAN_eV": 0.42, "final-state_part_in_r²SCAN_eV": 0.43}], "in_r²SCAN": {"bader_charge_without_and_with_the_hole_e": [-0.04, 0.15], "correction_for_the_hole's_images_already_included_eV": 0.0}}, {"line": "Pd 3d5/2", "atom": "Pd3", "which_is": "surface Pd bonded to 2 H and 9 Pd", "atoms_like_it_with_itself": 1, "bond_lengths_ang": {"H": [1.81, 1.81], "Pd": "2.76 to 2.82"}, "height_over_the_clean_face's_outermost_heavy_atom_ang": 0.1, "binding_energy_eV": {"r²SCAN": 335.26, "RPBE": 335.23, "PBEsol": 335.2}, "shifts": [{"from": "the substrate's own line", "eV": {"r²SCAN": 0.17, "RPBE": 0.14, "PBEsol": 0.11}, "initial-state_part_in_r²SCAN_eV": -0.21, "final-state_part_in_r²SCAN_eV": 0.38}], "in_r²SCAN": {"bader_charge_without_and_with_the_hole_e": [0.06, 0.25], "correction_for_the_hole's_images_already_included_eV": 0.0}}, {"line": "Pd 3d5/2", "atom": "Pd4", "which_is": "surface Pd bonded to 9 Pd, and to As of the species", "atoms_like_it_with_itself": 2, "bond_lengths_ang": {"Pd": "2.70 to 2.91", "species As": [2.32]}, "height_over_the_clean_face's_outermost_heavy_atom_ang": 0.0, "binding_energy_eV": {"r²SCAN": 335.83, "RPBE": 335.75, "PBEsol": 335.7}, "shifts": [{"from": "the substrate's own line", "eV": {"r²SCAN": 0.74, "RPBE": 0.66, "PBEsol": 0.62}, "initial-state_part_in_r²SCAN_eV": 0.34, "final-state_part_in_r²SCAN_eV": 0.4}], "in_r²SCAN": {"bader_charge_without_and_with_the_hole_e": [-0.11, 0.08], "correction_for_the_hole's_images_already_included_eV": 0.0}}, {"line": "Pd 3d5/2", "atom": "Pd5", "which_is": "surface Pd bonded to H and 9 Pd", "atoms_like_it_with_itself": 6, "bond_lengths_ang": {"H": [1.77], "Pd": "2.72 to 2.79"}, "height_over_the_clean_face's_outermost_heavy_atom_ang": 0.0, "binding_energy_eV": {"r²SCAN": 335.11, "RPBE": 335.07, "PBEsol": 335.04}, "shifts": [{"from": "the substrate's own line", "eV": {"r²SCAN": 0.02, "RPBE": -0.01, "PBEsol": -0.04}, "initial-state_part_in_r²SCAN_eV": -0.27, "final-state_part_in_r²SCAN_eV": 0.29}], "in_r²SCAN": {"bader_charge_without_and_with_the_hole_e": [0.0, 0.19], "range_of_the_like_atoms'_initial-state_shifts_from_this_one_eV": [-0.02, 0.04], "correction_for_the_hole's_images_already_included_eV": 0.0}}], "agreement_of_the_functionals": {"shifts_whose_sign_they_agree_on": 4, "shifts_whose_sign_they_disagree_on": 0, "other_shifts_within_0.1_eV_of_zero_in_one_or_more": 1, "their_mean_span": "0.15 eV, or 16% of the shifts' mean size"}, "clean_face's_top_atoms'_binding_energies_in_r²SCAN_eV": ["Pd bonded to 9 Pd, 0.0 Å deep: 334.83", "Pd bonded to 12 Pd, 2.2 Å deep: 335.02"], "structure": {"about": "In Å, with z along the outward normal. The atoms with lines are numbered, and the rest of the species and the slab's nearest atoms follow.", "cell_ang": [[11.004, 0.0, 0.0], [-5.502, 9.529, 0.0], [0.0, 0.0, 19.0]], "atoms": ["As1 0.00 0.00 0.00", "Pd2 0.01 1.73 -1.60", "Pd3 0.00 -3.04 -1.60", "Pd4 1.45 -0.69 -1.67", "Pd5 1.39 4.11 -1.65", "H 0.01 3.40 -0.82", "H -1.43 -3.88 -0.86", "H 1.42 -3.87 -0.85", "Pd -1.46 -0.69 -1.67", "Pd 4.15 -0.67 -1.68", "Pd 2.79 -3.05 -1.65", "Pd 2.71 6.49 -1.66", "Pd 4.12 4.06 -1.67", "Pd 2.76 0.13 -3.95", "Pd 2.79 1.71 -1.69", "Pd 1.37 -2.26 -3.92", "Pd -1.39 4.11 -1.64", "Pd 0.00 6.49 -1.69", "Pd 2.75 4.89 -3.93", "Pd 1.38 2.50 -3.93", "Pd 0.00 4.89 -3.94", "Pd -2.79 1.71 -1.68", "Pd -1.36 -2.26 -3.92", "Pd -1.37 2.50 -3.92", "Pd 1.39 -5.47 -1.66", "Pd 0.00 0.13 -3.93", "Pd 0.00 -4.64 -3.93"]}, "run_times": ["the ground state of a slab in VASP, in PBEsol and then RPBE and then r²SCAN (68 atoms): 1,449 s on 16 vCPUs (AMD EPYC).", "a core hole of a slab in VASP, in PBEsol and then RPBE and then r²SCAN, 5 runs (68 atoms): 1,083 to 1,712 s each on 16 vCPUs (AMD EPYC, Intel Xeon)."]}